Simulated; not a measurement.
{"defect": "Al in place of Hf", "place": "8.5 Å from the electrode's outer plane at interface 2, in the monoclinic HfO₂", "stack": "monoclinic HfO₂(001) between Ti₃AlC(001) electrodes", "series": ["Al in place of the oxide's cation, in a stack of monoclinic HfO₂(001) between Ti₃AlC(001) electrodes, by its depth", "Impurities in place of the oxide's cation in the middle of the oxide, in a stack of monoclinic HfO₂(001) between Ti₃AlC(001) electrodes, by the element", "Al in place of the oxide's cation in the middle of the oxide, for monoclinic HfO₂ between electrodes, by the electrode"], "model": "The clean cell has 276 atoms and an area of 132 Å², with sides of 11.5 and 11.6 Å. It repeats the electrode and the oxide with no vacuum, so it's a shorted capacitor with two interfaces, whose outer planes of metal are 18.8 Å apart. The electrode is 5 atomic planes of cubic antiperovskite Ti₃AlC(001), ending in its planes of Ti and Al, as a stand-in for TiAlC. It's strained by −1.7% and −3.0% in the plane, to fit the oxide, which has r²SCAN's lattice. The oxide has its exact formula, with no further oxygen for the electrode. From interface 1 to 2, its planes of 10 cations have 10, 20, 20, 20, 20, 20 and 10 O atoms before, between and after them. The learned potential PET-MAD annealed its faces from 2200 K, with springs that kept the electrode whole and the layers from mixing. r²SCAN took the lowest of 2 such stacks, tried 14 local disturbances on it (none of the last round lowered it by over 0.06 eV), and relaxed its atoms and period. It is one model, and a real interface has many structures.", "method": "Plane-wave PAW DFT, with waves that fade out about a cutoff of 510 eV and end at 561, a shifted 2×2×1 k-mesh and 0.2 eV of Gaussian smearing, extrapolated to none. The meta-GGA r²SCAN and the screened hybrid HSE06 each relaxed all the atoms, and the meta-GGA LAK is a single point on r²SCAN's structures. Each functional's last run had a search for lower electronic states, and a free spin unless a note says otherwise. A hybrid gives the oxide the widest gap of these, and is the least suited to the metal. The learned potential PET-MAD relaxed 14 starts at this site. r²SCAN relaxed 4 of the resulting forms, and then the lowest with its ions moved as for a higher and a lower charge. HSE06 began from r²SCAN's lowest, from any near rival of another charge, and with those moves if a level lay near the Fermi level. Before r²SCAN's lowest form was chosen, another learned potential relaxed 64 distortions of the best so far, and r²SCAN relaxed 1 of the new forms that it gave. The lattice is the clean stack's. Every formation energy includes r²SCAN's step to a 4×4×1 mesh, which is +0.00 eV. The oxide's band edges are its bulk's in the same functional, lined up by the potential at its inner atoms. The cell is neutral, so any charge on the defect comes from the electrodes, whose Fermi level sets it. Every value is for this cell's 7.5 × 10¹³ defects per cm², with no correction to a lone defect. Inside the oxide that density favours smaller charges, lowers a positive defect's levels and raises a negative one's. No value has vibrations or temperature.", "known_errors": "Against 10 measured barriers for electrons, in stacks with stoichiometric interfaces, HSE06 was 1.34 eV off on average (42% of their size), mostly too low. That failed our check, as it did no better between like cases than predicting no change. Against 8 measured barriers for electrons, in stacks with oxidised interfaces, HSE06 was 0.80 eV off on average (25% of their size), mostly too low. That failed our check, as it did no better between like cases than predicting no change. A defect's shift of the barrier had the measured sign in 9 of 9 cases in HSE06, as a median over sites, though 7 of those medians were under 0.1 eV. No formation energy or size of a shift was checked. Where this model's barriers differ from a real gate's, a defect inside the oxide can take another charge there, and its energy differs by about its charge times that. In r²SCAN, doubling the cell's area (at one k-point) lowered the formation energies of charged defects inside the oxide by 0.07 to 0.21 eV in HfO₂ (four cases, averaging 3.5% of their mean size) and by 0.4 to 0.5 eV in SiO₂ (three, 23%). It moved two in amorphous Al₂O₃ by −0.1 and +0.7 eV, the second of which had rebuilt the small cell's glass, and two at an interface by up to 0.06 eV. A harder search, from other random starts, agreed within 0.02 eV in 22 of 23 sampled cases, and lowered one O vacancy in a glass by 1.4 eV (23%). Both used only PET-MAD. Further starts from another learned potential lowered 5 of 50 cases by over 0.1 eV, by a median of 0.4 eV (19%) and up to 4.8, and the method says whether this case had those. No search annealed, so a lower form can still be missed, above all in a glass.", "notes": ["With a free spin HSE06 makes a false magnet of this electrode (0.12 μB on its average atom), so its values here have no spin.", "In LAK the spins of far atoms differ from the clean stack's, which adds noise to that energy."], "conventions": "A formation energy exchanges atoms with fcc Al and hcp Hf. A solid element has its r²SCAN structure and no spin, and a hybrid's energy for a metal is a doubtful zero. Edges and peaks count from the Fermi level, and the near atoms' places from the defect, with z rising through the oxide from interface 1 to 2. The barrier runs from the Fermi level to the oxide's conduction edge, and HSE06's is for its own relaxed stack. The bands' shift fades towards a far electrode because the two are shorted. A peak is one in the density of Kohn–Sham states on the oxide's atoms near the defect, between −5 and +2.8 eV, and isn't a charge transition level. An orbital of both spins that lay wholly on those atoms would count as two states. The defect's charge state counts from the clean site, and is inferred from the count of electrons, the spin and the electrode's gain of Bader electrons, where those agree. Other charge states are given if they were found within 0.7 eV in r²SCAN, or 0.35 in HSE06. The electrode's gain is a tenth to four fifths of the charge, since the oxide's polarisation offsets part of it, and its outer layer can take part.", "the_site_in_the_clean_stack_in_r²SCAN": [{"atom": "Hf197", "bonds_angstrom": ["O 2.04", "O 2.07", "O 2.12", "O 2.15", "O 2.16", "O 2.22", "O 2.26"], "bader_charge": 2.73}], "formation_energy_eV": {"HSE06": 1.67, "LAK": 1.73, "r²SCAN": 1.71}, "inferred_charge_state": {"HSE06": "−1", "LAK": "−1", "r²SCAN": "−1"}, "electron_barrier_of_the_clean_interface_eV": {"HSE06": 0.85, "LAK": 0.7, "r²SCAN": 0.58}, "agreement_of_the_functionals": {"formation_energy": "the same sign in all, with a spread of 0.06 eV, or 4% of its mean size"}, "relaxed_structure": {"HSE06": {"bonds_angstrom": {"Al277": {"O196": 1.86, "O211": 1.91, "O181": 1.92, "O187": 2.04, "O212": 2.11, "O182": 2.24}}, "largest_move_of_a_host_atom_angstrom": {"within 5 Å": 0.3, "beyond": 0.09}, "near_atoms_angstrom": {"Al277": [0.0, 0.0, 0.0], "O196": [1.81, 0.37, -0.22], "O211": [0.24, -1.65, 0.94], "O181": [0.24, -0.93, -1.66], "O187": [-1.91, -0.24, -0.69], "O212": [-0.13, 1.49, 1.5], "O182": [-0.41, 1.92, -1.09], "O217": [-1.85, -0.48, 1.96], "Hf176": [2.22, -0.68, -2.04], "Hf167": [-1.49, -1.68, -2.38], "Hf173": [-2.31, 1.57, -1.98], "Hf202": [-0.95, 3.26, 0.6], "O225": [2.47, 0.73, 2.39], "Hf227": [-0.81, -2.07, 2.76], "Hf203": [-3.25, -1.28, 0.63], "O166": [1.78, 1.15, -2.87], "O190": [2.52, -2.55, -0.8]}}, "r²SCAN": {"bonds_angstrom": {"Al277": {"O196": 1.86, "O181": 1.92, "O211": 1.93, "O187": 2.06, "O212": 2.11, "O182": 2.19}}, "largest_move_of_a_host_atom_angstrom": {"within 5 Å": 0.28, "beyond": 0.08}}}, "other_minima_without_the_electronic_search": {"r²SCAN": [{"eV_higher": 0.77, "bonded_to": "four O"}]}, "electrons": {"HSE06": {"oxide_edges_nearest_the_defect_in_the_clean_stack_eV": {"valence": -4.83, "conduction": 0.85}, "those_edges_as_the_layer_of_defects_shifts_them_eV": {"valence": -4.66, "conduction": 1.02}, "peaks_that_it_adds_in_that_gap": "none found", "bader_electrons_gained_by_the_electrode": -0.13, "bader_charges": {"Al277": 2.59, "O196": -1.46, "O211": -1.48, "O181": -1.44, "O187": -1.48, "O212": -1.46, "O182": -1.43}, "their_changes_from_the_clean_stack": {"O196": -0.09, "O211": -0.11, "O181": -0.08, "O187": -0.07, "O212": -0.05, "O182": -0.02}, "shift_of_the_oxide's_bands_eV_by_distance_from_that_interface": {"4 Å": 0.08, "7 Å": 0.16, "10 Å": 0.16, "13 Å": 0.12, "15 Å": 0.06}}, "LAK": {"oxide_edges_nearest_the_defect_in_the_clean_stack_eV": {"valence": -4.11, "conduction": 0.7}, "those_edges_as_the_layer_of_defects_shifts_them_eV": {"valence": -3.88, "conduction": 0.93}, "peaks_that_it_adds_in_that_gap": "none found", "bader_electrons_gained_by_the_electrode": -0.16, "bader_charges": {"Al277": 2.6, "O196": -1.46, "O181": -1.44, "O211": -1.48, "O187": -1.48, "O212": -1.47, "O182": -1.44}, "their_changes_from_the_clean_stack": {"O196": -0.09, "O181": -0.08, "O211": -0.11, "O187": -0.07, "O212": -0.05, "O182": -0.03}, "spin_on_the_near_atoms_muB": 0.0, "shift_of_the_oxide's_bands_eV_by_distance_from_that_interface": {"4 Å": 0.12, "7 Å": 0.21, "10 Å": 0.22, "13 Å": 0.16, "15 Å": 0.08}}, "r²SCAN": {"oxide_edges_nearest_the_defect_in_the_clean_stack_eV": {"valence": -4.01, "conduction": 0.57}, "those_edges_as_the_layer_of_defects_shifts_them_eV": {"valence": -3.8, "conduction": 0.78}, "peaks_that_it_adds_in_that_gap": "none found", "bader_electrons_gained_by_the_electrode": -0.16, "bader_charges": {"Al277": 2.6, "O196": -1.44, "O181": -1.42, "O211": -1.46, "O187": -1.46, "O212": -1.45, "O182": -1.42}, "their_changes_from_the_clean_stack": {"O196": -0.1, "O181": -0.08, "O211": -0.11, "O187": -0.08, "O212": -0.06, "O182": -0.03}, "spin_on_the_near_atoms_muB": 0.0, "shift_of_the_oxide's_bands_eV_by_distance_from_that_interface": {"4 Å": 0.11, "7 Å": 0.19, "10 Å": 0.2, "13 Å": 0.15, "15 Å": 0.07}}}, "run_times": ["search of the defect's forms with the learned potential PET-MAD (276 atoms): 193 s on 16 vCPUs (AMD EPYC).", "relaxation with r²SCAN (276 atoms): 187 s on 16 vCPUs (AMD EPYC).", "single point with r²SCAN, 3 runs (276 atoms): 1,720 to 4,229 s each on 32 vCPUs (AMD EPYC, AMD EPYC 9755).", "relaxation with r²SCAN, 7 runs (276 atoms): 944 to 1,197 s each on 32 vCPUs (AMD EPYC, Intel Xeon).", "relaxations with a learned potential, and not DFT (276 atoms): 14 s on one shared H100.", "relaxation with r²SCAN (276 atoms): 44 s on one H100.", "single point with r²SCAN (276 atoms): 109 s on one H200.", "single point with r²SCAN (276 atoms): 94 s on one H100.", "single point with HSE06, 3 runs (276 atoms): 100 to 821 s each on one H200.", "relaxation with HSE06 (276 atoms): 51 s on one H200.", "relaxation with HSE06 (276 atoms): 42 s on one H100.", "single point with HSE06 (276 atoms): 103 s on one H100.", "single point with LAK (276 atoms): 1,757 s on 32 vCPUs (AMD EPYC).", "single point with LAK (276 atoms): 161 s on one H100."]}